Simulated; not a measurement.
{"formula": "Cu2MgSiSeS3", "space_group": "Cm", "property": "point defect", "of": {"defect": "Al on Si's site"}, "method": {"name": "r²SCAN supercell at one k-point, searched from several starting structures in PBEsol, corrected for its size, and set against HSE06's band edges", "program": "VASP 6.6.1, with our DFT code for the band edges and the permittivity, and pydefect 0.10.1 for the correction", "known_error": "Twenty-four acceptors' levels were 0.26 eV from measured ones on average, and mostly too deep; formation energies were 0.5 eV off for Schottky and Frenkel pairs, nearly all in halides, and a like calculation of neutral oxygen vacancies was 0.8 eV off."}, "notes": ["Charges from +1 to −1 were calculated, in a supercell of 48 atoms whose images lie 10.1 Å apart. There, at one mean-value k-point, away from Γ, VASP relaxed eight defect structures with PBEsol, and then, with r²SCAN, the best at each charge that the defect held. A relaxation stops, often at its first step in the second functional, once it is predicted to gain under 4 meV more in the first or 8 meV in the second, and that gain is counted. One that runs out of steps may have up to 50 meV left. The size correction (after Kumagai and Oba) uses a static permittivity of 8.4 to 8.6 by axis.", "The remaining notes are on the crystal's structure and ground state.", "r²SCAN puts Cu's and Ag's filled d levels too high, so such a compound's gap is typically 0.6 to 1.1 eV too narrow, and can close."], "caution": "Some of these results are doubtful; see the notes after them.", "structure": {"cell": {"a": 7.73, "b": 7.718, "c": 6.441, "beta": 126.28}, "sites": [["Cu", "4b", 0, 0.236, 0], ["Mg", "2a", 0.4921, 0, 0.4727], ["Si", "2a", 0.9837, 0, 0.4826], ["Se", "2a", 0.3494, 0, 0.746], ["S", "2a", 0.8867, 0, 0.7336], ["S", "4b", 0.3639, 0.2769, 0.234]], "relaxed_in": "r²SCAN", "starting_structure": "a calculated one from the Open Quantum Materials Database"}, "values": {"host_band_gap_eV": 2.69, "stable_charges": [0, -1], "transition_levels": [{"charges": "0/-1", "above_valence_band_eV": 0.17, "below_conduction_band_eV": 2.52, "kind": "shallow acceptor"}], "formation_energy_with_fermi_level_at_valence_band_top_eV": {"0": 1.14, "-1": 1.31}, "formation_energy_with_fermi_level_in_mid_gap_eV": -0.03, "growth_for_these_energies": {"favours_the_defect": "most", "chemical_potentials_from_elements_at_0_K_eV": {"Al": -2.18, "Si": -0.88}, "in_equilibrium_with": ["the phases into which the crystal would decompose, in its place", "elemental Cu", "solid Mg₂SiS₄ from the Materials Project", "solid MgS from the Materials Project", "solid CuAlS₂ from the Materials Project"]}}, "ground_state": {"method": "r²SCAN", "program": "our DFT code", "energy_above_hull_meV_per_atom": 15, "magnetic_order": "none"}, "notes_on_the_results": {"notes": ["Aligned by the mean electrostatic potential, HSE06's valence-band top lies 0.72 eV below r²SCAN's, and its conduction-band bottom 0.07 eV above r²SCAN's, whose gap is 1.89 eV with the supercell's settings. Unless it is said below, a deep level stays put while those edges move, so its depth changes by that edge's shift.", "The level (0/−1) is shallow: no deeper state of its hole was found by a search that began in PBEsol, and a hydrogen-like model with a calculated band mass of 0.9 free-electron masses binds it by roughly 0.17 eV.", "At a charge of −1, it has 3 S at 2.24 Å and 1 Se at 2.36 Å, where Si had 3 S at 2.15 Å and 1 Se at 2.28 Å.", "These energies put the crystal 15 meV per atom above its competing phases of other formulas, which is within the functional's error, so it is taken as level with them, which narrows the chemical potentials' range or fixes them.", "With the Fermi level less than 1.38 eV below the conduction-band bottom its energy is below zero, so it would form until it had pushed the Fermi level back.", "Only the nearest neighbours are listed, so longer bonds may be left out. HSE06 often makes so wide a gap too narrow, by a few tenths of an eV or, in the widest, by over 2 eV, so levels may lie further from one edge or both than is given, and one just inside the true gap may be missed. The edges' error also passes into the formation energies of charged states, and of those with a shallow or localised carrier."]}, "run_times": {"this_property": ["Our DFT code, r²SCAN single point (8 atoms, 60 k-points): 10 s on 4 vCPUs (AMD EPYC).", "Our DFT code, HSE06 single point with band energies (8 atoms, 60 k-points, bands at 3 k-points): 53 s on 16 vCPUs (AMD EPYC).", "Our DFT code, r²SCAN single point with band energies (8 atoms, 128 k-points, bands at 4 k-points): 16 s on 4 vCPUs (AMD EPYC).", "Our DFT code, r²SCAN DFPT Γ-point phonons, permittivity and Born charges with their ground state (8 atoms, 100 k-points, further k-points of its own for the field's response): 38 s on 16 vCPUs (AMD EPYC).", "pydefect, finite-size charge corrections, 8 runs: 2 s each on 4 vCPUs (AMD EPYC), summing to 16 s.", "Its runs, timed or not, include those on the perfect crystal, and any on an element, but not those behind its hull of competing phases."]}}